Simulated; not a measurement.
{"film": "amorphous GeSe", "guest": "Cu", "charge": "0", "method": "Plane-wave PAW DFT in our DFT code, at Γ, in fixed periodic cells with one added atom of the guest. Many starts were proposed by a learned potential, and r²SCAN found every structure here, with a cutoff of 330 eV, coarse grids and a held total spin. Energies are single points at those structures, with a free spin and the program's search for lower electronic states, in r²SCAN, r²SCAN+rVV10 and PBEsol at 570 eV, and in HSE06 and DD-PBE0 at 510 eV. (The cutoffs are smooth, and the program's warnings quote their upper ends, 10% higher.) Another method may prefer another site, spin or path than r²SCAN's. DD-PBE0 is PBE0 with 1/ε∞ of exact exchange, here 0.11. A full shell with a wide gap was tested for a magnetic state only in r²SCAN. There is no spin–orbit coupling, and no thermal or zero-point term. A cell's highest filled and lowest empty Kohn–Sham levels are given where they lie at the guest, shifted for its images, which can put them outside the gap.", "cells": "The film is modelled by 6 periodic cells, with no surface, which were chosen from 10 for a low energy and a wide gap. First a learned NEP potential quenched them from the melt at a median rate of about 0.5 K/ps under 0.3 GPa, and the learned PET-MAD-S 1.6 annealed those. r²SCAN, in an earlier build of our DFT code, then aged each by keeping whichever of over 100 local disturbances lowered it, and r²SCAN+rVV10 relaxed it to zero stress. This record uses 2 of them.", "check_against_measurements": "This film and charge haven't been checked. In the method's main check, which it missed, singly charged ions' barriers in SiO₂ and As₂Se₃ were about a quarter too low. Six looser comparisons were from 56% too low to 31% too high, and four disputed or doubtful measurements were missed by factors of 2 to 9.", "known_errors": "Cells' barriers scatter by a median 21% of their mean. A missed chain leaves a barrier too high, and a missed site too low. Searched twice as hard from another seed, 11 barriers under 2.8 eV moved by a mean of 7% (37% at worst). Higher ones are usually too high: 11 moved by a mean of 12% (39% at worst), mostly downwards. The RPA, at r²SCAN's structures, differed from 113 full shells' barriers by a mean of 4%, and VASP's r²SCAN from 14 barriers by 1%. In cells four times as large, 9 barriers at charge +1 moved by a mean of 1.4%, and 3 other saddles weren't found again. Real films have rarer and deeper traps, and other defects, than a few small cells do.", "film_alone": {"atoms_in_a_cell": {"Ge": 52, "Se": 52}, "density_g_per_cm3": 4.72, "r²SCAN_permittivity_at_Γ_as_a_median_of_three_cells": {"static": 15.19, "optical": 8.98}, "gap_at_Γ_eV": {"r²SCAN": 0.98, "r²SCAN+rVV10": 0.97, "PBEsol": 0.78, "HSE06": 1.33, "DD-PBE0": 1.3}}, "definitions": "A cell's barrier is the highest top on the lowest chain of hops found that takes the guest from its lowest site to a site at least 10 Å away, and counts from the lowest site. The search, in r²SCAN, pulled the guest from the low sites in many directions, ran elastic bands between some of them, converged the saddles that mattered, and relaxed to both sides of each. The other methods were run only at the first site and r²SCAN's one or two highest tops, so they can miss their own highest. It's that atom's own barrier, with no field and no other defect. The charge is the whole cell's, and the barrier has no correction for its images. The film's strain energy is that of its atoms as they stand, with the guest taken away, over the untouched film. Its lasting change compares the last site with the first, each emptied and relaxed. Two of the film's atoms count as bonded up to 0.33 Å over their covalent radii's sum, unless both are Si, Ge, B or P and they share two or more N, O or C neighbours. A bond is listed as broken or made only if their distance also changes by over 0.5 Å, and a metal's contacts with metals, Si or Ge aren't listed.", "this_charge's_mean_energy_over_the_stablest_at_mid-gap_eV": {"r²SCAN": 0.16, "HSE06": 0.28}, "mean_barrier_eV": {"r²SCAN": 0.89, "r²SCAN+rVV10": 0.89, "PBEsol": 0.82, "HSE06": 0.77, "DD-PBE0": 0.81}, "methods_spread_percent_of_r²SCAN's": 13, "methods_agree_on_the_cells'_order": true, "rates": {"about": "log₁₀ of the rate a second of such a move, from each method's mean barrier, with an assumed prefactor of 10¹³ a second, no field, and the film and the charge unchanged. An error of 0.2 eV is 1.5 powers of ten at 400 °C.", "100 °C": {"r²SCAN": 1.0, "r²SCAN+rVV10": 1.0, "PBEsol": 1.9, "HSE06": 2.6, "DD-PBE0": 2.1, "r²SCAN's_slowest_and_fastest_cells": [-2.1, 4.2]}, "400 °C": {"r²SCAN": 6.3, "r²SCAN+rVV10": 6.3, "PBEsol": 6.9, "HSE06": 7.2, "DD-PBE0": 6.9, "r²SCAN's_slowest_and_fastest_cells": [4.6, 8.1]}}, "by_cell": {"cell 1": {"search": "209 pulls and 7 bands met 157 sites and 29 converged saddles, in 10,864 force calls, of which the last 3,800 gained little or nothing.", "barrier_eV": {"r²SCAN": 1.12, "r²SCAN+rVV10": 1.12, "PBEsol": 0.92, "HSE06": 1.04, "DD-PBE0": 1.01, "r²SCAN in VASP 6.6.1": 1.11}, "r²SCAN": {"lowest_site": {"film's_bonds_changed": {"broken": {"Ge–Se": 3}, "made": {"Ge–Ge": 1, "Ge–Se": 1}}, "neighbours_Å": "Se 2.35, Ge 2.35, Se 2.39, Se 2.44", "guest's_Bader_charge_e": 0.36, "cell's_moment_μB": 1.0, "guest's_Hirshfeld_moment_μB": 0.18, "film's_strain_energy_eV": 1.25, "atoms_within_3.6_Å_of_the_guest_xyz": "Se -0.34 0.65 -2.23; Ge -1.82 -1.40 0.50; Se 1.47 -1.62 0.96; Se 0.07 1.83 1.62"}, "highest_top": {"distance_from_the_lowest_site_Å": 4.8, "film's_bonds_changed_since_then": {"broken": {"Ge–Se": 2}, "made": {"Ge–Se": 2}}, "neighbours_Å": "Se 2.34, Ge 2.40, Ge 2.43, Se 2.65, Se 2.77", "guest's_Bader_charge_e": 0.32, "cell's_moment_μB": 1.0, "guest's_Hirshfeld_moment_μB": 0.01, "film's_strain_energy_eV": 1.03, "atoms_within_3.6_Å_of_the_guest_xyz": "Se -0.46 1.18 1.97; Ge 2.37 -0.24 0.32; Ge 0.47 -0.91 -2.20; Se -1.38 -2.10 0.83; Se -0.70 1.29 -2.36; Ge -1.69 -0.75 2.79; Se 2.20 -2.41 1.43"}, "hops": [{"top_eV": 1.12, "neighbours_at_the_top_Å": "Se 2.34, Ge 2.40, Ge 2.43, Se 2.65, Se 2.77", "next_site_eV": 0.81, "neighbours_there_Å": "Se 2.38, Se 2.40, Se 2.41", "guest_moves_Å": 7.3, "film's_largest_move_Å": 1.1, "lesser_sites_passed": 5}, {"top_eV": 1.05, "neighbours_at_the_top_Å": "Se 2.31, Se 2.32, Se 2.97, Ge 3.01", "next_site_eV": 0.76, "neighbours_there_Å": "Se 2.38, Se 2.38, Ge 2.41, Se 2.50", "guest_moves_Å": 3.7, "film's_largest_move_Å": 0.4, "lesser_sites_passed": 1}, {"top_eV": 0.91, "neighbours_at_the_top_Å": "Se 2.33, Se 2.36, Ge 2.41, Se 2.95, Se 3.09", "next_site_eV": 0.63, "neighbours_there_Å": "Se 2.34, Se 2.36, Ge 2.44, Se 2.54", "guest_moves_Å": 1.5, "film's_largest_move_Å": 0.8, "lesser_sites_passed": 1}, {"top_eV": 1.05, "neighbours_at_the_top_Å": "Se 2.31, Se 2.32, Ge 2.71, Se 3.06", "next_site_eV": 0.93, "neighbours_there_Å": "Se 2.38, Se 2.41, Se 2.50, Ge 2.66, Ge 3.10", "guest_moves_Å": 2.6, "film's_largest_move_Å": 0.5}], "film's_bonds_changed_at_the_end": {"broken": {"Ge–Se": 1}, "made": {"Ge–Se": 2}}, "lasting_change_in_the_film_eV": -0.06}}, "cell 2": {"search": "150 pulls and 9 bands met 101 sites and 25 converged saddles, in 7,182 force calls, of which the last 3,721 gained little or nothing.", "barrier_eV": {"r²SCAN": 0.65, "r²SCAN+rVV10": 0.66, "PBEsol": 0.72, "HSE06": 0.49, "DD-PBE0": 0.6}, "r²SCAN": {"lowest_site": {"film's_bonds_changed": {"broken": {"Ge–Se": 1}, "made": {"Ge–Se": 1}}, "neighbours_Å": "Ge 2.34, Se 2.46, Se 2.52, Se 2.53, Ge 2.56", "guest's_Bader_charge_e": 0.29, "cell's_moment_μB": 1.0, "film's_strain_energy_eV": 0.98, "atoms_within_3.6_Å_of_the_guest_xyz": "Ge 0.24 1.74 -1.56; Se 0.39 -1.38 1.99; Se -1.05 1.79 1.43; Se -1.91 -1.22 -1.12; Ge 1.70 -0.70 -1.77; Ge -2.90 -1.49 1.04; Ge 2.82 1.74 1.28"}, "highest_top": {"distance_from_the_lowest_site_Å": 6.0, "film's_bonds_changed_since_then": {"broken": {"Ge–Se": 1}, "made": {"Ge–Se": 1}}, "neighbours_Å": "Se 2.40, Se 2.42, Se 2.42, Ge 2.72", "guest's_Bader_charge_e": 0.45, "cell's_moment_μB": 1.0, "guest's_Hirshfeld_moment_μB": 0.01, "film's_strain_energy_eV": 0.46, "atoms_within_3.6_Å_of_the_guest_xyz": "Se 1.89 -1.43 -0.39; Se -0.43 2.24 0.79; Se -2.05 -1.29 -0.05; Ge 2.11 0.71 -1.56; Se 0.40 -1.48 2.86; Se 0.41 2.20 -2.39; Ge -0.87 -3.04 1.39; Ge 2.41 1.65 1.98"}, "hops": [{"top_eV": 0.47, "top_is": "the highest point of a pull or a band, as no saddle converged", "neighbours_at_the_top_Å": "Ge 2.37, Se 2.40, Se 2.42, Ge 2.73", "next_site_eV": 0.35, "neighbours_there_Å": "Se 2.37, Ge 2.38, Se 2.44, Se 2.46, Ge 2.68", "guest_moves_Å": 1.8, "film's_largest_move_Å": 0.9}, {"top_eV": 0.6, "neighbours_at_the_top_Å": "Se 2.34, Se 2.37, Ge 2.41, Se 2.42, Ge 2.98", "next_site_eV": 0.41, "neighbours_there_Å": "Se 2.33, Se 2.34, Se 2.36, Ge 2.48, Ge 3.05", "guest_moves_Å": 0.4, "film's_largest_move_Å": 0.9, "lesser_sites_passed": 1}, {"top_eV": 0.51, "top_is": "the highest point of a pull or a band, as no saddle converged", "neighbours_at_the_top_Å": "Se 2.29, Se 2.30, Se 2.39, Ge 2.51", "next_site_eV": 0.2, "neighbours_there_Å": "Se 2.37, Se 2.38, Se 2.42, Ge 2.49", "guest_moves_Å": 2.5, "film's_largest_move_Å": 0.5}, {"top_eV": 0.65, "neighbours_at_the_top_Å": "Se 2.40, Se 2.42, Se 2.42, Ge 2.72", "next_site_eV": 0.33, "neighbours_there_Å": "Ge 2.31, Se 2.36, Se 2.45, Se 2.54", "guest_moves_Å": 4.9, "film's_largest_move_Å": 0.6, "lesser_sites_passed": 2}, {"top_eV": 0.46, "neighbours_at_the_top_Å": "Ge 2.31, Se 2.33, Se 2.40, Ge 3.01", "next_site_eV": 0.38, "neighbours_there_Å": "Se 2.38, Ge 2.39, Se 2.43, Ge 2.43, Ge 3.01", "guest_moves_Å": 1.6, "film's_largest_move_Å": 0.4}, {"top_eV": 0.64, "neighbours_at_the_top_Å": "Ge 2.31, Se 2.33, Ge 2.63, Se 2.92", "next_site_eV": 0.35, "neighbours_there_Å": "Se 2.34, Se 2.36, Ge 2.36", "guest_moves_Å": 1.9, "film's_largest_move_Å": 0.6}], "film's_bonds_changed_at_the_end": {"broken": {"Ge–Se": 1}, "made": {"Ge–Se": 1}}, "lasting_change_in_the_film_eV": 0.0}}}, "doubts": ["Some of these results are doubtful; see the notes after them."], "notes_on_the_results": {"doubts": ["At the highest top in cell 1, in r²SCAN, r²SCAN+rVV10 and PBEsol, an electron lies in the film, away from the guest.", "At the highest top in cell 1, in HSE06 and DD-PBE0, much of the spin lies in the film, away from the guest.", "At the lowest site in cell 2, in PBEsol, an electron lies in the film, away from the guest.", "At the lowest site in cell 2, in r²SCAN, r²SCAN+rVV10, HSE06 and DD-PBE0, much of the spin lies in the film, away from the guest.", "At the lowest site in cell 2, the program questions the state or energy in r²SCAN, r²SCAN+rVV10 and PBEsol (unconfirmed_state).", "At the highest top in cell 2, in r²SCAN, r²SCAN+rVV10 and PBEsol, an electron lies in the film, away from the guest.", "At the highest top in cell 2, in HSE06 and DD-PBE0, much of the spin lies in the film, away from the guest."]}, "run_times": ["further relaxations at one charge, in r²SCAN at the searches' cutoff, in our DFT code, 2 runs (105 atoms): 214 to 244 s each on one H200.", "a stretch of the search for hops, in r²SCAN at the searches' cutoff, in our DFT code, 2 runs (105 atoms): 1,711 to 2,643 s each on one H200.", "single points in r²SCAN, with the search for lower states, in our DFT code, 7 runs (104 to 105 atoms): 285 to 2,839 s each on 8 vCPUs (AMD EPYC, Intel Xeon).", "single points in r²SCAN, then r²SCAN+rVV10, then PBEsol, with the search for lower states, in our DFT code, 6 runs (105 atoms): 568 to 1,527 s each on 8 vCPUs (AMD EPYC, Intel Xeon).", "single points in HSE06, then DD-PBE0, with the search for lower states, in our DFT code, 2 runs (105 atoms): 48 to 64 s each on one H200.", "single points in HSE06, then DD-PBE0, with the search for lower states, in our DFT code, 4 runs (105 atoms): 3,327 to 5,524 s each on 16 vCPUs (Intel Xeon).", "relaxations of the film with the guest taken out, in r²SCAN at the searches' cutoff, in our DFT code, 2 runs (104 atoms): 365 to 467 s each on 4 vCPUs (AMD EPYC)."]}